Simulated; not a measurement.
{"formula": "Pd2Au3Sn8", "space_group": "P2/m", "property": "Bader charges", "method": {"name": "r²SCAN, with Bader's analysis of the density", "program": "our DFT code", "known_error": "In our tests on over 100 crystals, our DFT code's and VASP's mean charges of an element differed by 0.01 e in the median, and by about 0.3 e at most, in perchlorates, where our DFT code's match a calculation with all the electrons."}, "notes": ["Sites are numbered by element in the order of the structure's list, and are given only where an element's atoms differ by 0.05 e or more.", "A Bader charge is not an oxidation state: in a salt it's usually smaller, and in an alloy it also counts how the atoms share the space.", "Our own script averages the atoms' charges, and gives any maximum of the density on a bond between two like atoms of a non-metal or metalloid to those atoms.", "Electrons between the atoms, as in an electride, count as an atom's unless the density has a maximum there.", "The values leave out spin–orbit coupling.", "The remaining notes are on the crystal's structure and ground state.", "r²SCAN puts grey tin, the reference for Sn, about 0.1 eV per atom too far below white tin, the metal (against the real difference in Mehl et al., arXiv:2010.07168). So a metal's formation energy can be about 0.1 eV too high for each Sn atom, as our fit to measured intermetallics also finds, with a wide scatter. That changes its energy above the hull only where elemental Sn is a competing phase."], "structure": {"cell": {"a": 8.878, "b": 4, "c": 8.891, "beta": 102.26}, "sites": [["Pd", "2m", 0.2521, 0, 0.2549], ["Au", "1a", 0, 0, 0], ["Au", "2n", 0.2512, 0.5, 0.7383], ["Sn", "2m", 0.0291, 0, 0.6723], ["Sn", "2m", 0.4708, 0, 0.8256], ["Sn", "2n", 0.2232, 0.5, 0.0393], ["Sn", "2n", 0.3314, 0.5, 0.4567]], "relaxed_in": "r²SCAN", "starting_structure": "a calculated one from the Alexandria database"}, "values": {"mean_charges_e": {"Pd": -0.73, "Au": -0.9, "Sn": 0.52}, "charges_of_unlike_sites_e": {"Au1": -0.73, "Au2": -0.98, "Sn1": 0.55, "Sn2": 0.42, "Sn3": 0.62, "Sn4": 0.48}, "mean_basin_volumes_Å3": {"Pd": 21.0, "Au": 25.3, "Sn": 23.8}}, "ground_state": {"method": "r²SCAN", "program": "our DFT code", "energy_above_hull_meV_per_atom": 31, "magnetic_order": "none"}, "run_times": {"this_property": ["Our DFT code, r²SCAN single point with Bader charges (13 atoms, 294 k-points): 25 s on 16 vCPUs (AMD EPYC)."]}}